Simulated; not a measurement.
{"material": "amorphous SiO₂/largely crystalline HfO₂ with an oxide layer of 75% Sc and 25% Zr", "family": "dipole layers between amorphous silica and largely crystalline hafnia", "design": {"dopant": "Sc", "codopant": "Zr", "share": 25}, "added_cations_1e14_per_cm2": {"Sc": 5.44, "Zr": 1.81}, "method": "Learned potentials made this structure. NEP89 quenched the two films, and PET-MAD relaxed them, and then, with every mass set to 25 u, melted the middle of the stack at 5000 K, held it at 3200 K for 4.5 ps, cooled it to 1400 K in 9 ps and then to 100 K, and relaxed it. r²SCAN at 500 eV (PAW, Γ point, dipole correction) then relaxed it for up to 12 steps, towards 0.12 eV/Å. Atoms tagged 0 stayed where the potentials put them, and those tagged 2 moved as one body. The undoped stacks' and crystalline oxides' values were calculated beforehand in the DFT code, with the same PAW files. A threshold shift is the vacuum step of a blank, which is the same stack with a layer of HfO₂, less this stack's.", "check_against_measurements": "This method missed its check: for six elements, differences between mean shifts were 0.32 V off, where 0.25 was allowed and predicting no change gives 0.44. That supports a large change's direction, and not its size. The other quantities are unchecked. Measured with Sc alone, in other stacks: −0.05 V for a whole film of its oxide, with fixed charge taken out (Adachi et al., ECS Transactions 11(4), 157, 2007). No measured shift was compared for Zr.", "limits": "There is no silicon channel, gate metal or fixed charge, and the layer was put at the interface by hand. The potentials have no explicit long-range electrostatics. PET-MAD's energies favour large dipoles more than r²SCAN's do, so it probably exaggerates differences between layers. The slab's free faces can set its gap. The melt's height is fixed by an assumed volume for each oxide, which the added thickness mostly repeats.", "note": "This is one small glass. Its step scatters from glass to glass by 0.6 to 1.2 V, depending on the layer, so only the mean of many is a prediction. A state's shares are as the DFT code divides it among the atoms, and another division would give other shares.", "zero_of_the_shifts": "The blank only adds HfO₂ to HfO₂, which should shift nothing, yet its vacuum step lies 0.26 ± 0.05 V from that of the stack with no layer, for an unknown cause. So the zero of these shifts is unsure by about that much, and those from the blank were mostly more negative than the measured ones. This layer's mean shift is negative from the blank and positive from the stack with no layer, so the calculation doesn't show which way it moves a threshold.", "threshold_shift_of_all_cells_V": {"mean": -0.124, "standard_error": 0.065, "cells": 127, "mean_from_the_stack_with_no_layer": 0.14}, "r2SCAN": {"vacuum_step_hafnia_less_silica_eV": -1.66, "slab_gap_eV": 4.023, "highest_filled_state_shares": {"Si": 0.03, "O": 0.95, "Hf": 0.0, "Sc": 0.02, "Zr": 0.0}, "lowest_empty_state_shares": {"Si": 0.0, "O": 0.39, "Hf": 0.6, "Sc": 0.0, "Zr": 0.0}, "threshold_shift_V": 0.132, "largest_force_left_eV_per_angstrom": 0.047, "dopants": {"Sc": {"effective_coordination_number": 4.87, "oxygen_bond_angstrom": 2.075, "share_of_its_oxygens_on_Si": 0.57, "share_of_its_oxygens_on_Hf": 0.52}, "Zr": {"effective_coordination_number": 6.42, "oxygen_bond_angstrom": 2.132, "share_of_its_oxygens_on_Si": 0.14, "share_of_its_oxygens_on_Hf": 0.86}}, "Si_O_Si_bridges": 39, "oxygens_on_one_Si": 18, "O_O_bonds": 0}, "structure_from_the_learned_potentials": {"cell_angstrom": [10.5, 10.5, 29.0], "elements": "Si O O O O O O O O O Si O Si O O Si Si Si O O O O Si O O O O O Si O O Si O O O Si Si O O O O O O O O Si O Si O O Si Si Si O Si Si Si Si O O Si O O Si O O O Si O O Si O O O Hf Hf Hf O O Hf Hf O O O O Hf O O O Hf O O Hf O O O Hf O O Hf Hf Hf O Hf O O O O Hf O Hf O O O Hf Hf O O O O Hf O Hf O Hf O O O O Hf O O O O O O O Hf O O O O Hf Hf O O O O Sc O O Sc Sc O O O Zr Zr O Sc O O Sc O Sc", "tags": "101111111000101100001001001001001111110001001000101111111000110011000111211211111111222211121212121221211221222221112122212122121222112111211222111111111111111111111", "positions_angstrom": [[1.0, 6.498, 13.716], [1.604, 3.578, 8.679], [9.093, 1.635, 9.605], [1.442, 4.93, 13.923], [9.875, 6.665, 13.665], [8.293, 9.745, 9.939], [2.51, 0.478, 15.405], [5.407, 5.025, 10.728], [5.862, 9.064, 10.446], [5.848, 6.997, 9.042], [1.526, 3.075, 7.146], [8.261, 9.441, 5.414], [9.406, 0.461, 13.547], [1.726, 1.472, 7.08], [1.657, 6.99, 12.313], [0.846, 0.849, 15.848], [8.939, 3.014, 6.061], [4.393, 4.19, 7.088], [9.164, 0.213, 7.538], [5.529, 4.785, 6.029], [4.646, 0.817, 10.691], [5.599, 0.946, 6.243], [9.341, 0.075, 5.92], [1.089, 2.522, 16.159], [7.541, 5.536, 7.599], [2.897, 3.779, 6.482], [2.796, 3.976, 11.149], [0.413, 10.182, 5.658], [8.28, 0.438, 8.858], [4.128, 8.54, 14.506], [4.138, 5.215, 8.32], [7.196, 8.347, 6.047], [0.892, 5.449, 10.293], [7.704, 8.252, 12.207], [0.783, 0.202, 10.17], [10.281, 1.379, 10.658], [1.588, 9.427, 9.535], [5.506, 4.086, 13.28], [1.435, 9.415, 7.898], [3.192, 10.084, 6.01], [8.231, 4.339, 5.357], [5.57, 0.595, 13.294], [5.116, 2.912, 7.783], [6.744, 0.899, 8.573], [8.096, 7.201, 9.939], [7.1, 5.345, 6.039], [7.702, 2.66, 7.084], [7.386, 6.855, 8.543], [3.093, 9.41, 10.144], [7.171, 6.848, 5.359], [1.478, 3.92, 10.263], [4.68, 5.981, 9.633], [5.056, 1.556, 12.057], [7.635, 4.987, 12.049], [4.602, 9.939, 9.861], [1.766, 6.757, 10.714], [7.441, 8.565, 10.661], [1.708, 10.411, 6.642], [7.702, 8.119, 7.576], [9.097, 1.572, 5.269], [6.252, 4.179, 11.842], [4.097, 6.034, 13.628], [4.488, 10.1, 8.239], [6.295, 1.896, 7.381], [1.0, 8.004, 10.009], [3.485, 3.598, 15.081], [5.653, 8.899, 6.064], [4.717, 10.113, 6.63], [10.487, 3.394, 6.571], [0.484, 2.792, 10.932], [4.811, 7.074, 14.561], [3.358, 6.686, 10.272], [4.816, 6.075, 23.731], [3.43, 8.413, 17.524], [7.748, 7.711, 19.486], [6.255, 9.578, 22.204], [2.815, 4.358, 19.611], [6.369, 7.511, 14.242], [3.831, 9.589, 19.712], [7.828, 0.636, 19.654], [2.511, 7.98, 19.522], [6.199, 7.879, 18.097], [1.406, 2.673, 20.023], [6.436, 6.016, 19.975], [2.374, 6.077, 23.68], [1.004, 2.577, 22.199], [10.067, 9.577, 23.731], [5.14, 0.828, 21.913], [6.729, 4.56, 17.819], [7.965, 6.472, 13.297], [1.234, 9.625, 20.064], [10.389, 7.827, 21.916], [5.416, 2.574, 18.162], [5.141, 7.826, 21.918], [4.893, 6.286, 16.054], [10.39, 4.328, 21.915], [0.118, 9.907, 18.27], [2.374, 2.578, 23.672], [6.67, 0.822, 18.092], [8.92, 4.326, 23.308], [6.258, 2.577, 22.209], [7.821, 4.505, 19.649], [10.067, 6.077, 23.731], [0.012, 6.019, 18.449], [0.743, 9.658, 16.289], [5.14, 4.326, 21.917], [2.416, 0.825, 21.717], [1.346, 6.055, 20.079], [1.006, 6.078, 22.205], [2.374, 9.581, 23.678], [3.668, 4.325, 23.305], [7.625, 2.58, 23.687], [7.668, 4.323, 21.724], [8.854, 9.338, 19.047], [5.233, 6.067, 18.083], [2.574, 8.872, 15.791], [7.668, 0.832, 21.724], [10.448, 5.387, 16.416], [7.667, 7.827, 21.723], [4.815, 9.576, 23.728], [3.668, 0.825, 23.303], [6.554, 9.522, 20.083], [6.254, 6.076, 22.207], [6.838, 2.644, 19.914], [3.669, 7.825, 23.306], [7.625, 9.58, 23.678], [4.137, 1.031, 17.992], [2.418, 4.329, 21.718], [9.98, 0.997, 16.915], [8.92, 7.826, 23.307], [10.068, 2.576, 23.728], [10.389, 0.826, 21.913], [5.616, 2.583, 16.112], [5.378, 10.151, 16.03], [4.816, 2.574, 23.731], [4.014, 2.658, 19.886], [1.492, 4.401, 18.075], [2.892, 0.931, 19.674], [7.625, 6.078, 23.68], [9.509, 0.852, 12.03], [9.296, 4.012, 18.358], [2.418, 7.827, 21.722], [1.005, 9.577, 22.203], [8.921, 0.826, 23.307], [1.652, 7.345, 14.947], [1.6, 0.848, 18.179], [0.851, 7.862, 18.245], [3.764, 6.315, 19.43], [5.48, 4.366, 15.227], [4.186, 4.274, 17.976], [8.195, 10.3, 14.238], [1.714, 4.35, 15.867], [4.198, 1.567, 14.918], [8.602, 6.747, 17.755], [9.655, 1.274, 19.353], [7.459, 5.218, 14.908], [5.235, 9.748, 18.025], [0.281, 2.529, 18.201], [6.232, 2.584, 11.494], [8.496, 5.166, 16.551], [9.087, 6.107, 20.036], [0.208, 0.882, 14.305], [3.307, 4.231, 13.044], [3.797, 2.16, 12.907], [6.258, 9.607, 14.368]]}, "structure_after_r2SCAN": {"cell_angstrom": [10.5, 10.5, 29.0], "elements": "Si O O O O O O O O O Si O Si O O Si Si Si O O O O Si O O O O O Si O O Si O O O Si Si O O O O O O O O Si O Si O O Si Si Si O Si Si Si Si O O Si O O Si O O O Si O O Si O O O Hf Hf Hf O O Hf Hf O O O O Hf O O O Hf O O Hf O O O Hf O O Hf Hf Hf O Hf O O O O Hf O Hf O O O Hf Hf O O O O Hf O Hf O Hf O O O O Hf O O O O O O O Hf O O O O Hf Hf O O O O Sc O O Sc Sc O O O Zr Zr O Sc O O Sc O Sc", "tags": "101111111000101100001001001001001111110001001000101111111000110011000111211211111111222211121212121221211221222221112122212122121222112111211222111111111111111111111", "positions_angstrom": [[1.217, 6.623, 13.675], [1.604, 3.578, 8.679], [9.102, 1.646, 9.593], [1.732, 5.074, 13.831], [10.083, 6.748, 13.62], [8.317, 9.751, 9.92], [2.841, 0.67, 15.244], [5.431, 5.075, 10.743], [5.871, 9.065, 10.448], [5.848, 6.997, 9.042], [1.526, 3.075, 7.146], [8.261, 9.441, 5.414], [9.655, 0.566, 13.542], [1.726, 1.472, 7.08], [1.811, 7.148, 12.266], [1.201, 1.087, 15.696], [8.939, 3.014, 6.061], [4.393, 4.19, 7.088], [9.164, 0.213, 7.538], [5.529, 4.785, 6.029], [4.734, 0.856, 10.639], [5.599, 0.946, 6.243], [9.341, 0.075, 5.92], [1.459, 2.753, 16.014], [7.541, 5.536, 7.599], [2.897, 3.779, 6.482], [2.882, 3.969, 11.094], [0.413, 10.182, 5.658], [8.28, 0.438, 8.858], [4.403, 8.687, 14.345], [4.138, 5.215, 8.32], [7.196, 8.347, 6.047], [0.953, 5.467, 10.353], [7.79, 8.377, 12.188], [0.817, 0.24, 10.128], [10.316, 1.414, 10.62], [1.608, 9.451, 9.525], [5.797, 4.105, 13.2], [1.435, 9.415, 7.898], [3.192, 10.084, 6.01], [8.231, 4.339, 5.357], [5.932, 0.713, 13.122], [5.116, 2.912, 7.783], [6.744, 0.899, 8.573], [8.09, 7.216, 9.944], [7.1, 5.345, 6.039], [7.702, 2.66, 7.084], [7.386, 6.855, 8.543], [3.105, 9.456, 10.162], [7.171, 6.848, 5.359], [1.528, 3.934, 10.263], [4.692, 5.988, 9.616], [5.281, 1.635, 11.931], [7.807, 5.096, 11.889], [4.621, 9.958, 9.857], [1.816, 6.804, 10.688], [7.453, 8.599, 10.64], [1.708, 10.411, 6.642], [7.702, 8.119, 7.576], [9.097, 1.572, 5.269], [6.441, 4.246, 11.726], [4.426, 6.112, 13.546], [4.488, 10.1, 8.239], [6.295, 1.896, 7.381], [1.018, 8.022, 9.979], [3.818, 3.743, 14.975], [5.653, 8.899, 6.064], [4.717, 10.113, 6.63], [10.487, 3.394, 6.571], [0.519, 2.82, 10.924], [5.072, 7.219, 14.454], [3.389, 6.721, 10.231], [5.331, 6.372, 23.565], [3.797, 8.701, 17.359], [8.18, 7.999, 19.31], [6.77, 9.875, 22.038], [3.262, 4.637, 19.439], [6.646, 7.603, 14.2], [4.295, 9.868, 19.528], [8.263, 0.911, 19.478], [2.964, 8.26, 19.345], [6.608, 8.162, 17.924], [1.866, 2.954, 19.858], [6.897, 6.308, 19.819], [2.889, 6.374, 23.514], [1.519, 2.874, 22.033], [10.582, 9.873, 23.565], [5.655, 1.124, 21.747], [7.156, 4.822, 17.676], [8.184, 6.549, 13.172], [1.706, 9.908, 19.9], [10.904, 8.124, 21.75], [5.855, 2.84, 18.033], [5.656, 8.123, 21.751], [5.137, 6.485, 15.962], [10.905, 4.624, 21.749], [0.539, 10.172, 18.128], [2.889, 2.874, 23.506], [7.082, 1.084, 17.921], [9.435, 4.622, 23.142], [6.772, 2.873, 22.043], [8.277, 4.798, 19.485], [10.582, 6.373, 23.564], [0.443, 6.291, 18.282], [1.064, 9.888, 16.129], [5.655, 4.622, 21.75], [2.931, 1.121, 21.551], [1.81, 6.328, 19.907], [1.52, 6.374, 22.039], [2.889, 9.877, 23.511], [4.183, 4.621, 23.139], [8.14, 2.876, 23.521], [8.183, 4.619, 21.558], [9.268, 9.617, 18.844], [5.674, 6.336, 17.944], [2.867, 9.06, 15.64], [8.183, 1.129, 21.558], [10.847, 5.64, 16.274], [8.182, 8.123, 21.557], [5.33, 9.872, 23.562], [4.183, 1.122, 23.136], [7.023, 9.803, 19.931], [6.769, 6.372, 22.04], [7.302, 2.926, 19.759], [4.184, 8.122, 23.14], [8.14, 9.877, 23.511], [4.557, 1.315, 17.813], [2.933, 4.625, 21.552], [10.367, 1.25, 16.8], [9.434, 8.123, 23.141], [10.583, 2.872, 23.562], [10.904, 1.123, 21.747], [5.999, 2.805, 15.99], [5.693, 10.396, 15.81], [5.33, 2.871, 23.565], [4.468, 2.925, 19.732], [1.926, 4.669, 17.912], [3.334, 1.2, 19.494], [8.14, 6.374, 23.513], [9.596, 0.869, 12.009], [9.734, 4.275, 18.207], [2.932, 8.123, 21.556], [1.52, 9.874, 22.037], [9.436, 1.123, 23.141], [1.914, 7.5, 14.867], [2.032, 1.108, 18.004], [1.278, 8.129, 18.088], [4.219, 6.599, 19.28], [5.774, 4.558, 15.109], [4.624, 4.541, 17.839], [8.536, 10.327, 14.303], [2.129, 4.573, 15.756], [4.603, 1.704, 14.84], [8.997, 6.986, 17.606], [10.107, 1.523, 19.218], [7.764, 5.347, 14.783], [5.636, 10.027, 17.811], [0.706, 2.779, 18.049], [6.398, 2.676, 11.286], [8.904, 5.413, 16.382], [9.547, 6.398, 19.874], [0.473, 1.112, 14.186], [3.578, 4.3, 12.926], [4.072, 2.241, 12.843], [6.586, 9.697, 14.169]]}, "run_times": ["melt and quench of 2 cells with the learned potential PET-MAD, 64 runs (165 atoms): 1,986 to 4,777 s each on 4 vCPUs (AMD EPYC, Intel Xeon).", "r²SCAN relaxation, 128 runs (165 atoms): 116 to 967 s each on 16 vCPUs (AMD EPYC, Intel Xeon).", "HSE06 single point, 4 runs (165 atoms): 430 to 681 s each on 16 vCPUs (AMD EPYC)."]}